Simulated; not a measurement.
{"formula": "Y(CO3)2", "space_group": "I-42d", "property": "phonon spectrum", "method": {"name": "harmonic phonons by finite displacements in r²SCAN", "program": "Our DFT code for the forces and phonopy 4.13 for the interpolation, with our own scripts for the force constants and sums", "known_error": "In our tests of r²SCAN, 11 of 136 crystals with a measured structure had an imaginary mode, and in 7 crystals whose lowest mode was at 20i to 73i cm⁻¹, VASP's lay within 9 cm⁻¹ of it."}, "notes": ["The force constants are from frozen waves at 4 distinct wavevectors, on a superlattice that is at least 12 Å across.", "The electrons are smeared by 0.15 eV, which weakens any anomaly that comes from the Fermi surface.", "The zone's boundary is listed only where a wave doubles the cell.", "The k-points can move a metal's low modes far: in our tests a denser mesh raised one by half in one metal, and made a large imaginary one real in another.", "The spectrum is that of this magnetic state, and weak moments that the real metal lacks could hide an instability.", "The dispersion's lines are in the reciprocal axes of the conventional cell, and run from Γ up to the wave that doubles the primitive cell. A point with * is interpolated, which is least sure for the lowest branches, and can make a real mode imaginary. A mode with * that lies below the lowest calculated one may be the interpolation's own error.", "A negative frequency is an imaginary one.", "Wavevectors q are in the reciprocal axes of the conventional cell.", "The remaining notes are on the crystal's structure and ground state.", "r²SCAN can give a metal moments that are too large, or that the real one lacks, and can choose the wrong order."], "caution": "Some of these results are doubtful; see the notes after them.", "values": {"has_imaginary_modes": true, "most_imaginary_frequency_cm-1": -93, "most_imaginary_at": "Γ", "highest_frequency_cm-1": 1428, "optical_frequencies_at_gamma_cm-1": [-93, -93, -32, 106, 110, 110, 118, 118, 124, 159, 159, 167, 179, 180, 180, 184, 186, 198, 199, 204, 233, 239, 239, 270, 277, 277, 287, 559, 559, 574, 591, 618, 618, 623, 658, 787, 795, 799, 799, 1044, 1044, 1045, 1144, 1367, 1367, 1384, 1392, 1401, 1409, 1414, 1414], "frequencies_at_zone_boundary_cm-1": {"q = (1/2, 0, 1/2)": [-91, -53, 40, 42, 63, 89, 95, 96, 109, 122, 124, 128, 144, 154, 158, 159, 165, 171, 180, 188, 190, 192, 224, 234, 240, 248, 268, 270, 278, 289, 565, 570, 572, 579, 620, 624, 633, 638, 792, 795, 795, 798, 1043, 1058, 1082, 1094, 1370, 1372, 1375, 1382, 1408, 1414, 1423, 1426], "q = (1/2, 1/2, 0)": [-89, -89, 60, 60, 65, 65, 89, 89, 115, 115, 134, 134, 141, 141, 163, 163, 173, 173, 181, 181, 193, 193, 226, 226, 244, 244, 257, 257, 293, 293, 555, 555, 588, 588, 619, 619, 634, 634, 789, 789, 801, 801, 1050, 1050, 1088, 1088, 1371, 1371, 1391, 1391, 1397, 1397, 1419, 1419], "q = (0, 0, 1)": [-72, -72, -26, -26, 65, 65, 114, 114, 139, 139, 140, 140, 145, 145, 155, 155, 161, 161, 174, 174, 180, 180, 218, 218, 225, 225, 259, 259, 316, 316, 558, 558, 585, 585, 621, 621, 626, 626, 789, 789, 802, 802, 1054, 1054, 1072, 1072, 1378, 1378, 1393, 1393, 1394, 1394, 1425, 1425]}, "dispersion_cm-1": {"(ζ, 0, 0)": {"ζ = 0": [-93, -93, -32, 0, 0, 0, 106, 110, 110, 118, 118, 124, 159, 159, 167, 179, 180, 180, 184, 186, 198, 199, 204, 233, 239, 239, 270, 277, 277, 287, 559, 559, 574, 591, 618, 618, 623, 658, 787, 795, 799, 799, 1044, 1044, 1045, 1144, 1367, 1367, 1384, 1392, 1401, 1409, 1414, 1414], "ζ = 1/4*": [-94, -86, -36, 24, 46, 67, 93, 110, 112, 115, 120, 126, 148, 158, 163, 169, 169, 183, 184, 194, 197, 199, 206, 234, 237, 244, 265, 277, 280, 287, 557, 559, 577, 590, 618, 618, 624, 654, 787, 794, 800, 800, 1042, 1047, 1054, 1135, 1368, 1368, 1384, 1393, 1399, 1405, 1415, 1417], "ζ = 1/2*": [-91, -73, 24, 52, 62, 83, 96, 101, 101, 122, 126, 130, 141, 156, 161, 162, 167, 173, 180, 190, 193, 194, 210, 229, 237, 251, 254, 263, 290, 299, 554, 559, 584, 589, 619, 620, 625, 643, 788, 791, 801, 801, 1045, 1051, 1064, 1110, 1372, 1372, 1387, 1394, 1395, 1399, 1419, 1421], "ζ = 1": [-72, -72, -26, -26, 65, 65, 114, 114, 139, 139, 140, 140, 145, 145, 155, 155, 161, 161, 174, 174, 180, 180, 218, 218, 225, 225, 259, 259, 316, 316, 558, 558, 585, 585, 621, 621, 626, 626, 789, 789, 802, 802, 1054, 1054, 1072, 1072, 1378, 1378, 1393, 1393, 1394, 1394, 1425, 1425]}, "(ζ, ζ, 0)": {"ζ = 0": [-93, -93, -32, 0, 0, 0, 106, 110, 110, 118, 118, 124, 159, 159, 167, 179, 180, 180, 184, 186, 198, 199, 204, 233, 239, 239, 270, 277, 277, 287, 559, 559, 574, 591, 618, 618, 623, 658, 787, 795, 799, 799, 1044, 1044, 1045, 1144, 1367, 1367, 1384, 1392, 1401, 1409, 1414, 1414], "ζ = 1/4*": [-98, -77, -39, 48, 52, 81, 85, 106, 114, 115, 123, 129, 145, 147, 165, 166, 168, 176, 187, 190, 196, 200, 211, 232, 241, 244, 263, 270, 286, 287, 557, 558, 580, 590, 618, 619, 625, 650, 787, 793, 800, 800, 1044, 1047, 1060, 1126, 1369, 1369, 1385, 1393, 1398, 1403, 1417, 1418], "ζ = 7/24*": [-98, -76, -30, 54, 59, 81, 82, 103, 114, 115, 125, 132, 141, 144, 166, 166, 166, 174, 186, 187, 194, 200, 214, 231, 241, 245, 261, 267, 287, 289, 556, 557, 582, 590, 618, 619, 626, 648, 787, 792, 801, 801, 1045, 1048, 1063, 1120, 1370, 1370, 1386, 1393, 1397, 1402, 1417, 1418], "ζ = 1/2": [-89, -89, 60, 60, 65, 65, 89, 89, 115, 115, 134, 134, 141, 141, 163, 163, 173, 173, 181, 181, 193, 193, 226, 226, 244, 244, 257, 257, 293, 293, 555, 555, 588, 588, 619, 619, 634, 634, 789, 789, 801, 801, 1050, 1050, 1088, 1088, 1371, 1371, 1391, 1391, 1397, 1397, 1419, 1419]}, "(0, 0, ζ)": {"ζ = 0": [-93, -93, -32, 0, 0, 0, 106, 110, 110, 118, 118, 124, 159, 159, 167, 179, 180, 180, 184, 186, 198, 199, 204, 233, 239, 239, 270, 277, 277, 287, 559, 559, 574, 591, 618, 618, 623, 658, 787, 795, 799, 799, 1044, 1044, 1045, 1144, 1367, 1367, 1384, 1392, 1401, 1409, 1414, 1414], "ζ = 1/2*": [-70, -70, 32, 79, 79, 85, 98, 98, 112, 126, 127, 127, 140, 140, 148, 148, 172, 178, 182, 182, 186, 191, 224, 230, 247, 247, 260, 260, 278, 307, 562, 572, 572, 578, 622, 623, 623, 647, 793, 794, 794, 799, 1042, 1060, 1060, 1108, 1373, 1374, 1374, 1381, 1413, 1413, 1422, 1426], "ζ = 1": [-72, -72, -26, -26, 65, 65, 114, 114, 139, 139, 140, 140, 145, 145, 155, 155, 161, 161, 174, 174, 180, 180, 218, 218, 225, 225, 259, 259, 316, 316, 558, 558, 585, 585, 621, 621, 626, 626, 789, 789, 802, 802, 1054, 1054, 1072, 1072, 1378, 1378, 1393, 1393, 1394, 1394, 1425, 1425]}}, "density_of_states": {"bin_width_cm-1": 100, "percent_of_modes": [9, 27, 14, 1, 0, 7, 7, 6, 1, 0, 7, 1, 0, 8, 7], "percent_imaginary": 4.2}, "mean_frequency_cm-1": null, "zero_point_energy_meV_per_atom": null, "vibrational_entropy_J_per_K_mol_atoms": null, "isochoric_heat_capacity_J_per_K_mol_atoms": null}, "structure": {"cell": {"a": 7.811, "c": 6.809}, "sites": [["Y", "4a", 0, 0, 0], ["C", "8d", 0.3127, 0.25, 0.125], ["O", "8d", 0.1482, 0.25, 0.125], ["O", "16e", 0.1058, 0.1436, 0.7291]], "relaxed_in": "r²SCAN", "starting_structure": "a calculated one from the Alexandria database"}, "ground_state": {"method": "r²SCAN", "program": "our DFT code", "energy_above_hull_meV_per_atom": 128, "magnetic_order": "ferromagnetic", "kind_of_order_is_decided_in_this_method": false}, "notes_on_the_results": {"notes": ["The imaginary modes weren't calculated again with more k-points, although too few can make one where the bands are steep.", "There are imaginary modes at 4 of the 4 wavevectors that were calculated. The lowest calculated mode is 93i cm⁻¹ at Γ. It has 85% of its kinetic energy on O and 12% on Y. O moves furthest. So in r²SCAN the crystal would distort at 0 K, but that functional can invent such a mode in a magnetic metal. In our test it gave a stable ferromagnet (hcp Co) a mode of about 250i cm⁻¹ in two codes, where PBEsol has a real one at 266 cm⁻¹.", "The sums over the modes don't count as values, since they need every mode to be real. With every imaginary mode, which is 4.2% of all, taken as a real one of the same size, the sums over the zone give a mean frequency of 522 cm⁻¹, a zero-point energy of 97.2 meV per atom, and at 298 K an entropy of 20.9 and a heat capacity of 16.1 J/(K·mol of atoms). The lowest gap in the spectrum runs from 322 to 554 cm⁻¹.", "It's calculated as a metal, without LO–TO splitting, so if the real crystal has a gap, the top of each band of modes may be too low.", "The forces are those of its calculated ferromagnetic order at 0 K.", "The remaining notes are on the crystal's structure and ground state.", "The magnetic order is undecided, since a rougher run with opposed spins, which are slight within the atomic spheres, ended near or below parallel spins and wasn't followed up.", "The crystal's carriers and moments are those of holes in its anions' p bands. A functional without exact exchange spreads such holes too far, and so can a hybrid on the same symmetric structure. A real crystal would probably trap them, on single anions or in bonds between two, and not be a magnetic metal."]}, "run_times": {"this_property": ["Our DFT code, r²SCAN single point, 66 runs (spin-polarised): from 15 s to 1.8 min (both of those: 18 atoms, 6×6×6 k-mesh) on 16 vCPUs (AMD EPYC), summing to 61 min.", "phonopy, phonon spectrum and thermal properties from given force constants (18 atoms): 2 s on 4 vCPUs (AMD EPYC).", "phonopy, phonon density of states from given force constants (18 atoms): 2 s on 4 vCPUs (AMD EPYC).", "phonopy, phonon dispersion from given force constants (18 atoms): 2 s on 4 vCPUs (AMD EPYC).", "Together these used 16 vCPU-hours."]}}